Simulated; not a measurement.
{"formula": "CsHfCl14", "space_group": "P1", "property": "effective masses", "method": {"name": "r²SCAN+rVV10 without spin–orbit coupling or phonons, as the bare bands' conductivity masses, averaged over each edge's carriers at 300 K", "program": "The DFT code and BoltzTraP2 26.3.1"}, "notes": ["A carrier's mass is the harmonic mean over directions.", "The distance to the next band is the least at one k-point, among the states within 0.1 eV of the edge.", "A density-of-states mass is that of one band with both spins which would hold as many carriers.", "The moments are held in their order, which a real crystal may have lost at 300 K. Another order, even of nearly the same energy, can halve or double a heavy mass.", "Values are capped at 50 mₑ. A heavier mass is only rough, and the interpolation's noise can make it far too light.", "Coordinates of k are in the reciprocal axes of the conventional cell.", "The remaining notes are on the crystal's structure and ground state.", "Where the moments lie on non-metals, the gap in r²SCAN+rVV10 can be far narrower than a hybrid functional's.", "r²SCAN+rVV10 can choose the wrong magnetic order, or give one to a crystal that really has none."], "caution": "Some of these results are doubtful; see the notes after them.", "values": {"electron_mass_mₑ": "over 50", "electron_masses_by_direction_mₑ": {"along a": 25, "normal to the ab plane": "over 50", "normal to the ac plane": "over 50"}, "electron_mass_within_layers_mₑ": 48, "electron_density_of_states_mass_mₑ": 13, "effective_density_of_conduction_states_at_300_K_per_cm3": 1.1e+21, "conduction_bottom_at": "near k = (0.29, 0.38, 0.03)", "distance_to_the_next_conduction_band_of_its_spin_eV": 2.35, "distance_to_the_conduction_bottom_of_the_other_spin_eV": 2.29, "hole_mass_mₑ": 15, "hole_masses_by_direction_mₑ": {"at 11° from b": 7.3, "at 20° from a": 21, "at 7° from the normal to the ab plane": 48}, "hole_mass_within_layers_mₑ": 11, "hole_density_of_states_mass_mₑ": 11, "effective_density_of_valence_states_at_300_K_per_cm3": 9.1e+20, "valence_top_at": "near k = (0.42, −0.08, 0.33)", "distance_to_the_next_valence_band_of_its_spin_eV": 0.03, "distance_to_the_valence_top_of_the_other_spin_eV": 0.01}, "structure": {"cell": {"a": 7.98, "b": 7.078, "c": 9.259, "alpha": 87.04, "beta": 109.45, "gamma": 101.15}, "sites": [["Cs", "1a", 0, 0, 0], ["Hf", "1a", 0.3674, 0.5976, 1.0202], ["Cl", "1a", 0.1174, 0.773, 0.5268], ["Cl", "1a", 0.2478, 0.3824, 0.7778], ["Cl", "1a", 0.4075, 0.2933, 1.1644], ["Cl", "1a", 0.3357, 0.8809, 0.8601], ["Cl", "1a", 0.4027, 0.7716, 0.2408], ["Cl", "1a", 0.4932, 0.3425, 0.472], ["Cl", "1a", 0.5595, 0.3856, 0.7001], ["Cl", "1a", 0.6684, 0.6123, 1.0122], ["Cl", "1a", 0.7961, 0.1991, 0.2629], ["Cl", "1a", 0.6024, -0.1047, 0.6677], ["Cl", "1a", 0.8178, 0.8568, 0.6111], ["Cl", "1a", 1.0675, 0.2379, 0.3522], ["Cl", "1a", 0.9384, 0.7026, 0.315], ["Cl", "1a", 1.0357, 0.5004, 0.9508]], "relaxed_in": "r²SCAN+rVV10", "starting_structure": "a calculated one from the Alexandria database"}, "ground_state": {"method": "r²SCAN+rVV10", "program": "dft", "energy_above_hull_meV_per_atom": 77, "magnetic_order": "ferromagnetic", "kind_of_order_is_decided_in_this_method": false}, "notes_on_the_results": {"notes": ["Electrons, whose edge lies at a point near k = (0.29, 0.38, 0.03): 24.6 mₑ along a, 170 normal to the ab plane and 660 normal to the ac plane, with a harmonic mean of 63. Within the layers the mass runs from 24.6 mₑ along a to 660 normal to the ac plane, with a harmonic mean of 47.5, or 33.0 with the heavier counted as 50. Their density-of-states mass, that of one band with both spins which would hold as many carriers as all their valleys do, is 12.8 mₑ. At the edge's own wavevector, the next band of its spin lies 2.43 eV higher. Among the states within 0.1 eV of the edge, that vertical distance falls to about 2.35 eV. The other spin's edge lies about 2.29 eV higher.", "HSE06 puts the conduction bottom near k = (0.35, −0.13, 0.23), so the electrons' masses may differ from these.", "HSE06 puts the valence top near k = (0.35, −0.13, 0.23), so the holes' masses may differ from these.", "The gap of these bands, 0.56 eV, is well under HSE06's, 1.43, so their edges may be other states than the real ones, or have other shapes.", "The remaining notes are on the crystal's structure and ground state.", "The crystal's relaxation moved far from the starting structure.", "The magnetic order is undecided, since the lowest states are too close to rank with confidence. The spins lie 7.1 Å or more apart and hardly couple, so they would be paramagnetic at all but the lowest temperatures."], "on_the_method": {"known_error": "We have no test on magnets or on bands as narrow as its electrons' and holes', whose masses depend strongly on the functional, and whose real carriers often hop as small polarons."}}, "run_times": {"this_property": ["r²SCAN+rVV10 single point with band energies, 5 runs (16 atoms, 96 k-points, spin-polarised): from 17 s (bands at 2 k-points) to 2.4 min (bands at 289 k-points) on 16 vCPUs, summing to 5.7 min.", "BoltzTraP2, band interpolation and Boltzmann transport (16 atoms, 14 bands, 310 irreducible k-points): 4 s on 4 vCPUs (Intel Xeon).", "Together these used 91 vCPU-minutes."]}}